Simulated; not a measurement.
{"formula": "VWRh6", "space_group": "P-6m2", "property": "electric field gradients and quadrupole couplings", "method": {"name": "r²SCAN", "program": "dft", "known_error": "In our tests on 74 crystals, 83 quadrupole couplings of various elements lay typically 10% from the measured ones, and within 25% four times in five, though small ones can be far off."}, "notes": ["The gradients are for atoms at rest. Vzz is the tensor's principal value of largest size. A coupling is the size of eQVzz/h, for the isotope's tabulated quadrupole moment Q (Stone, IAEA, INDC(NDS)-0833, 2021). A site's number counts its element's sites in the structure's order.", "Spin–orbit coupling is left out, which can move the gradients at and beside W. In our tests it moved some heavy elements' by next to nothing, and Bi's in Bi₂Se₃ by over half.", "We haven't compared a gradient at W with measurement, so the known error doesn't cover it."], "caution": "Some of these results are doubtful; see the notes after them.", "structure": {"cell": {"a": 5.427, "c": 4.31}, "sites": [["V", "1a", 0, 0, 0], ["W", "1d", "1/3", "2/3", 0.5], ["Rh", "3j", 0.5005, 0.4995, 0], ["Rh", "3k", 0.8345, 0.1655, 0.5]], "relaxed_in": "r²SCAN", "starting_structure": "a calculated one from the Open Quantum Materials Database"}, "values": {"sites": {"V": {"Vzz_1e21_V_per_m2": -1.53, "asymmetry": 0.0, "Vzz_axis": "along c", "isotope": "51V", "quadrupole_coupling_size_MHz": 1.93, "highest_NQR_line_MHz": 0.413}, "W": {"Vzz_1e21_V_per_m2": -6.07, "asymmetry": 0.0}, "Rh1": {"Vzz_1e21_V_per_m2": -2.56, "asymmetry": 0.87}, "Rh2": {"Vzz_1e21_V_per_m2": 2.25, "asymmetry": 0.79}}}, "ground_state": {"method": "r²SCAN", "program": "dft", "energy_above_hull_meV_per_atom": 0, "magnetic_order": "none"}, "notes_on_the_results": {"notes": ["By Löwdin's projections, V's d orbitals hold 3.79 electrons, and dxy + dx²−y² − (dxz + dyz)/2 − dz² is −0.07, with z along the axis of Vzz. These counts move charge from anions to cations, so they compare only between sites with like neighbours, and to about 0.03 electron. A positive imbalance makes Vzz more positive, but uneven p orbitals, which aren't counted, often outweigh it.", "At W, Rh1 and Rh2, a coarser mesh of k-points may change the gradient by up to a quarter, or by 0.04 × 10²¹ V/m² where it is small.", "Where the asymmetry is near 1, Vzz's sign and axis say little."]}, "run_times": {"this_property": ["r²SCAN single point with electric field gradients (8 atoms, 4,275 k-points): 30 s on 16 vCPUs (Intel Xeon).", "r²SCAN single point with electric field gradients (8 atoms, 2,160 k-points): 58 s on 4 vCPUs (Intel Xeon).", "r²SCAN single point (8 atoms, 972 k-points): 29 s on 4 vCPUs (Intel Xeon).", "Together these used 14 vCPU-minutes."]}}